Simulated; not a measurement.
{"material": "amorphous SiO₂/largely crystalline HfO₂ with an oxide layer of 50% Be and 50% Nb, at 10.9×10¹⁴ cations/cm²", "family": "thinner and thicker dipole layers between amorphous silica and largely crystalline hafnia", "design": {"dopant": "Nb", "codopant": "Be", "share": 50, "cations": 12}, "added_cations_1e14_per_cm2": {"Be": 5.44, "Nb": 5.44}, "method": "Learned potentials made this structure. NEP89 quenched the two films, and PET-MAD relaxed them, and then, with every mass set to 25 u, melted the middle of the stack at 5000 K, held it at 3200 K for 4.5 ps, cooled it to 1400 K in 9 ps and then to 100 K, and relaxed it. r²SCAN at 500 eV (PAW, Γ point, dipole correction) then relaxed it for up to 12 steps, towards 0.12 eV/Å. Atoms tagged 0 stayed where the potentials put them, and those tagged 2 moved as one body. The undoped stacks' and crystalline oxides' values were calculated beforehand in the DFT code, with the same PAW files. A threshold shift is the vacuum step of a blank, which is the same stack with a layer of HfO₂, less this stack's. The blank's layer has as many cations as this one. What HSE06 adds to the blank is taken from a blank with eight. No cell was tested for whether bonds still join the silica to the hafnia.", "check_against_measurements": "At this dose the method failed its check. With La, Al and Y, mean shifts from the blank were 0.37 V off, where predicting no shift gives 0.29, though the three came out in the measured order. From the stack with no layer, which wasn't the check's zero, they were 0.20 V off. The measured values were interpolated or scaled from other doses, and the other elements and quantities are unchecked at this one. No measured shift was compared for Be. No measured shift was compared for Nb.", "limits": "There is no silicon channel, gate metal or fixed charge, and the layer was put at the interface by hand. The potentials have no explicit long-range electrostatics. PET-MAD's energies favour large dipoles more than r²SCAN's do, so it probably exaggerates differences between layers. The slab's free faces can set its gap. The melt's height is fixed by an assumed volume for each oxide, which the added thickness mostly repeats.", "note": "This is one small glass. Its step scatters from glass to glass by 0.6 to 1.2 V, depending on the layer, so only the mean of many is a prediction. A state's shares are as the DFT code divides it among the atoms, and another division would give other shares.", "zero_of_the_shifts": "The blank only adds HfO₂ to HfO₂, which should shift nothing, yet its vacuum step lies 0.41 ± 0.05 V from that of the stack with no layer, for an unknown cause. So the zero of these shifts is unsure by about that much, and those from the blank were mostly more negative than the measured ones. This layer's mean shift is negative from the blank and positive from the stack with no layer, so the calculation doesn't show which way it moves a threshold.", "threshold_shift_of_all_cells_V": {"mean": -0.128, "standard_error": 0.07, "cells": 126, "mean_from_the_stack_with_no_layer": 0.292}, "r2SCAN": {"vacuum_step_hafnia_less_silica_eV": -1.772, "slab_gap_eV": 3.404, "highest_filled_state_shares": {"O": 0.95, "Si": 0.0, "Hf": 0.03, "Nb": 0.01, "Be": 0.01}, "lowest_empty_state_shares": {"O": 0.37, "Si": 0.0, "Hf": 0.09, "Nb": 0.53, "Be": 0.01}, "threshold_shift_V": 0.335, "largest_force_left_eV_per_angstrom": 0.081, "dopants": {"Be": {"effective_coordination_number": 3.37, "oxygen_bond_angstrom": 1.591, "share_of_its_oxygens_on_Si": 0.41, "share_of_its_oxygens_on_Hf": 0.53}, "Nb": {"effective_coordination_number": 4.78, "oxygen_bond_angstrom": 1.921, "share_of_its_oxygens_on_Si": 0.25, "share_of_its_oxygens_on_Hf": 0.64}}, "Si_O_Si_bridges": 41, "oxygens_on_one_Si": 14, "O_O_bonds": 0}, "structure_from_the_learned_potentials": {"cell_angstrom": [10.5, 10.5, 30.0], "elements": "O O O O Si O Si O O O O O Si O O Si Si Si O Si Si O O O Si O Si O O Si O O O Si O O O O O Si Si O O Si O O O O O Si Si O O O O O O Si Si O Si O O O Si Si O O Si O O Si O Hf Hf O O O O O O O O O O O O Hf O O Hf Hf O O O Hf Hf O O Hf O Hf Hf O Hf Hf Hf Hf O O Hf O Hf O O O O O O O O O O Hf O O O O Hf Hf Hf Hf O O O O Hf O Hf O O Hf O O O O O Nb Be O Nb Be O O O Nb O Nb Nb O O O Nb O O O O O Be O O Be O Be O O Be", "tags": "010011110010000101000110111100010010000011101100100010111111000110101101212112222211122112221222111211121121112222121111211121222112122222212111111111111111111111111111111111111", "positions_angstrom": [[7.958, 3.794, 7.799], [6.296, 8.441, 10.062], [5.118, 6.359, 5.499], [9.864, 5.05, 6.248], [2.87, 9.759, 9.692], [0.654, 2.865, 9.817], [2.876, 4.157, 11.392], [7.432, 0.738, 12.869], [9.252, 0.925, 7.951], [0.346, 1.408, 5.818], [4.541, 4.545, 11.706], [6.62, 9.999, 7.813], [1.799, 3.466, 8.762], [5.679, 4.941, 7.588], [5.818, 0.955, 5.64], [0.835, 6.673, 11.937], [1.825, 1.175, 6.495], [6.54, 0.723, 11.519], [1.164, 7.209, 6.706], [4.845, 2.131, 6.191], [5.746, 4.946, 5.955], [6.384, 3.895, 9.848], [9.14, 4.133, 17.508], [1.703, 10.051, 6.501], [0.682, 1.375, 10.46], [0.988, 10.156, 13.992], [7.068, 7.644, 11.266], [7.096, 3.891, 12.39], [5.318, 7.782, 7.829], [0.31, 5.913, 7.28], [3.46, 8.271, 6.154], [2.531, 2.964, 12.353], [8.858, 8.914, 8.98], [5.643, 9.071, 8.762], [0.245, 7.423, 10.602], [2.117, 8.838, 8.58], [7.311, 4.863, 5.491], [4.976, 3.59, 5.439], [1.847, 2.175, 7.783], [2.095, 8.552, 6.981], [9.408, 7.466, 9.598], [5.455, 10.051, 11.766], [7.455, 0.533, 10.147], [9.296, 1.217, 6.321], [8.851, 9.828, 14.42], [3.014, 3.85, 9.768], [4.357, 10.012, 9.08], [9.771, 6.56, 8.306], [6.019, 6.735, 12.062], [6.4, 3.652, 8.272], [5.002, 7.804, 6.229], [8.697, 2.614, 5.745], [8.2, 6.79, 10.432], [8.28, 0.032, 5.772], [10.031, 0.303, 10.193], [5.581, 2.031, 11.383], [3.105, 9.08, 11.146], [8.765, 0.027, 9.252], [5.382, 2.695, 16.014], [4.134, 8.59, 13.509], [6.719, 10.214, 6.176], [3.318, 1.574, 5.917], [5.481, 2.404, 7.701], [0.426, 1.525, 12.055], [7.374, 3.768, 13.989], [8.514, 4.124, 6.303], [2.083, 0.64, 10.023], [6.064, 8.851, 5.551], [5.907, 3.598, 11.339], [7.928, 8.623, 12.241], [1.253, 4.799, 8.013], [4.01, 9.711, 12.361], [6.354, 2.384, 22.737], [9.024, 9.25, 20.416], [7.818, 2.382, 24.13], [10.205, 6.58, 17.865], [7.996, 4.371, 20.528], [1.1, 5.885, 22.74], [1.101, 9.389, 22.737], [1.103, 2.388, 22.747], [9.076, 9.398, 22.54], [3.865, 7.638, 24.496], [2.378, 9.172, 18.623], [7.84, 5.29, 14.384], [1.727, 0.616, 17.11], [6.671, 4.13, 24.559], [3.828, 9.399, 22.541], [8.167, 0.904, 15.54], [9.659, 1.423, 16.54], [3.863, 4.136, 24.507], [5.241, 7.633, 23.031], [7.823, 5.882, 24.129], [4.747, 6.104, 18.914], [1.426, 7.637, 24.549], [9.079, 2.386, 22.548], [5.235, 0.635, 23.029], [4.064, 2.423, 20.375], [8.561, 2.827, 14.591], [10.364, 7.704, 20.82], [10.485, 0.638, 23.032], [7.293, 9.806, 19.791], [3.438, 5.943, 20.504], [3.704, 9.468, 20.355], [6.676, 7.633, 24.555], [1.043, 7.676, 19.17], [6.486, 0.552, 18.53], [7.823, 9.386, 24.126], [1.067, 0.503, 19.062], [9.938, 0.605, 20.82], [2.343, 0.372, 20.594], [2.573, 5.885, 24.126], [6.35, 9.384, 22.741], [2.572, 2.386, 24.134], [9.11, 4.137, 24.503], [3.805, 6.076, 13.696], [1.419, 0.635, 24.558], [7.814, 2.058, 19.117], [10.341, 4.494, 20.022], [6.751, 2.39, 16.834], [1.416, 3.908, 17.161], [9.11, 0.634, 24.504], [7.962, 6.941, 19.594], [5.101, 4.301, 20.92], [6.465, 5.797, 20.271], [6.668, 0.635, 24.555], [4.959, 0.616, 20.924], [3.861, 0.638, 24.503], [1.422, 4.139, 24.561], [10.488, 7.638, 23.027], [9.108, 2.63, 20.39], [10.39, 8.456, 14.144], [10.487, 4.134, 23.035], [2.621, 4.043, 20.64], [9.078, 5.888, 22.543], [9.115, 7.639, 24.496], [3.83, 5.883, 22.543], [2.572, 9.39, 24.124], [3.828, 2.39, 22.549], [5.235, 4.131, 23.034], [0.167, 2.32, 19.1], [6.352, 5.881, 22.744], [10.381, 3.266, 15.991], [5.178, 7.396, 20.941], [10.379, 5.133, 15.272], [5.935, 3.182, 14.549], [2.673, 2.26, 18.907], [4.637, 4.001, 16.631], [5.047, 5.785, 17.057], [7.689, 6.511, 15.359], [1.862, 5.456, 11.559], [2.99, 7.489, 14.54], [10.422, 6.513, 16.147], [7.132, 10.34, 16.834], [5.422, 2.417, 18.941], [6.848, 4.802, 18.416], [1.501, 3.821, 18.976], [1.989, 5.83, 19.01], [3.408, 10.443, 16.965], [1.706, 1.348, 13.392], [1.627, 7.707, 12.967], [9.088, 7.198, 15.297], [4.622, 10.136, 18.492], [8.959, 5.366, 18.83], [3.378, 9.09, 15.817], [10.299, 9.402, 18.852], [2.545, 7.733, 20.67], [10.052, 6.505, 12.958], [4.418, 1.382, 16.088], [8.018, 9.845, 13.102], [6.462, 6.605, 16.245], [3.621, 6.601, 16.252], [9.423, 5.806, 14.243], [1.091, 7.555, 15.49], [6.744, 3.163, 18.364], [1.273, 2.418, 14.798], [3.403, 0.537, 13.048], [4.852, 5.964, 12.546]]}, "structure_after_r2SCAN": {"cell_angstrom": [10.5, 10.5, 30.0], "elements": "O O O O Si O Si O O O O O Si O O Si Si Si O Si Si O O O Si O Si O O Si O O O Si O O O O O Si Si O O Si O O O O O Si Si O O O O O O Si Si O Si O O O Si Si O O Si O O Si O Hf Hf O O O O O O O O O O O O Hf O O Hf Hf O O O Hf Hf O O Hf O Hf Hf O Hf Hf Hf Hf O O Hf O Hf O O O O O O O O O O Hf O O O O Hf Hf Hf Hf O O O O Hf O Hf O O Hf O O O O O Nb Be O Nb Be O O O Nb O Nb Nb O O O Nb O O O O O Be O O Be O Be O O Be", "tags": "010011110010000101000110111100010010000011101100100010111111000110101101212112222211122112221222111211121121112222121111211121222112122222212111111111111111111111111111111111111", "positions_angstrom": [[7.958, 3.794, 7.799], [6.315, 8.42, 10.038], [5.118, 6.359, 5.499], [9.864, 5.05, 6.248], [2.879, 9.764, 9.684], [0.688, 2.872, 9.848], [2.978, 4.191, 11.313], [7.56, 0.735, 12.894], [9.252, 0.925, 7.951], [0.346, 1.408, 5.818], [4.627, 4.573, 11.678], [6.62, 9.999, 7.813], [1.799, 3.466, 8.762], [5.679, 4.941, 7.588], [5.818, 0.955, 5.64], [0.976, 6.731, 11.88], [1.825, 1.175, 6.495], [6.658, 0.768, 11.539], [1.164, 7.209, 6.706], [4.845, 2.131, 6.191], [5.746, 4.946, 5.955], [6.408, 3.894, 9.836], [9.542, 4.149, 17.474], [1.703, 10.051, 6.501], [0.723, 1.375, 10.483], [1.261, 10.186, 14.011], [7.113, 7.641, 11.231], [7.268, 4.041, 12.294], [5.318, 7.782, 7.829], [0.31, 5.913, 7.28], [3.46, 8.271, 6.154], [2.628, 2.97, 12.23], [8.858, 8.914, 8.98], [5.643, 9.071, 8.762], [0.314, 7.457, 10.56], [2.117, 8.838, 8.58], [7.311, 4.863, 5.491], [4.976, 3.59, 5.439], [1.847, 2.175, 7.783], [2.095, 8.552, 6.981], [9.445, 7.476, 9.594], [5.572, 10.095, 11.692], [7.536, 0.588, 10.155], [9.296, 1.217, 6.321], [9.104, 9.834, 14.255], [3.069, 3.866, 9.696], [4.357, 10.012, 9.08], [9.771, 6.56, 8.306], [6.082, 6.734, 12.04], [6.4, 3.652, 8.272], [5.002, 7.804, 6.229], [8.697, 2.614, 5.745], [8.252, 6.776, 10.424], [8.28, 0.032, 5.772], [10.09, 0.29, 10.188], [5.725, 2.094, 11.495], [3.171, 9.116, 11.139], [8.811, 0.031, 9.255], [5.692, 2.808, 15.927], [4.312, 8.588, 13.406], [6.719, 10.214, 6.176], [3.318, 1.574, 5.917], [5.481, 2.404, 7.701], [0.522, 1.487, 12.087], [7.619, 3.906, 13.877], [8.514, 4.124, 6.303], [2.119, 0.654, 10.018], [6.064, 8.851, 5.551], [6.02, 3.655, 11.35], [7.964, 8.643, 12.165], [1.253, 4.799, 8.013], [4.144, 9.739, 12.299], [6.809, 2.42, 22.566], [9.43, 9.23, 20.233], [8.274, 2.418, 23.958], [10.6, 6.604, 17.78], [8.422, 4.422, 20.398], [1.556, 5.92, 22.569], [1.557, 9.425, 22.565], [1.559, 2.424, 22.575], [9.532, 9.434, 22.368], [4.32, 7.674, 24.324], [2.803, 9.255, 18.501], [8.078, 5.409, 14.326], [2.031, 0.636, 16.996], [7.126, 4.166, 24.388], [4.283, 9.435, 22.369], [8.408, 0.992, 15.254], [9.915, 1.476, 16.264], [4.319, 4.172, 24.335], [5.696, 7.669, 22.859], [8.279, 5.917, 23.957], [5.142, 6.186, 18.801], [1.882, 7.673, 24.377], [9.535, 2.421, 22.376], [5.69, 0.671, 22.858], [4.452, 2.418, 20.204], [8.83, 2.953, 14.389], [10.824, 7.714, 20.655], [10.94, 0.673, 22.86], [7.76, 9.866, 19.535], [3.833, 5.95, 20.36], [4.176, 9.504, 20.194], [7.132, 7.668, 24.384], [1.489, 7.717, 19.014], [6.882, 0.629, 18.331], [8.279, 9.422, 23.954], [1.475, 0.528, 18.982], [10.392, 0.621, 20.641], [2.847, 0.464, 20.458], [3.029, 5.92, 23.954], [6.806, 9.42, 22.569], [3.027, 2.422, 23.963], [9.566, 4.172, 24.332], [3.926, 6.074, 13.705], [1.875, 0.67, 24.387], [8.195, 2.125, 18.964], [10.769, 4.474, 19.945], [7.102, 2.522, 16.689], [1.784, 3.962, 17.005], [9.566, 0.67, 24.333], [8.401, 7.018, 19.52], [5.523, 4.351, 20.76], [6.866, 5.859, 20.14], [7.123, 0.671, 24.383], [5.446, 0.646, 20.754], [4.317, 0.673, 24.331], [1.878, 4.174, 24.389], [10.944, 7.673, 22.856], [9.523, 2.65, 20.213], [10.651, 8.509, 14.113], [10.943, 4.17, 22.863], [3.044, 4.042, 20.46], [9.533, 5.923, 22.372], [9.571, 7.674, 24.325], [4.286, 5.918, 22.372], [3.028, 9.425, 23.953], [4.284, 2.425, 22.377], [5.691, 4.167, 22.863], [0.558, 2.335, 18.9], [6.807, 5.916, 22.572], [10.686, 3.312, 15.889], [5.623, 7.479, 20.785], [10.65, 5.192, 15.198], [6.196, 3.3, 14.448], [3.07, 2.276, 18.714], [4.972, 4.125, 16.551], [5.35, 5.917, 16.944], [7.952, 6.644, 15.283], [1.993, 5.505, 11.497], [3.199, 7.547, 14.515], [10.718, 6.555, 16.098], [7.403, 10.449, 16.583], [5.805, 2.493, 18.785], [7.269, 4.899, 18.298], [1.892, 3.836, 18.804], [2.387, 5.842, 18.88], [3.74, 10.536, 16.856], [1.913, 1.373, 13.34], [1.794, 7.752, 12.9], [9.375, 7.256, 15.288], [5.027, 10.204, 18.339], [9.364, 5.407, 18.774], [3.708, 9.181, 15.709], [10.722, 9.407, 18.705], [2.994, 7.771, 20.495], [10.215, 6.56, 12.914], [4.738, 1.499, 15.987], [8.177, 9.823, 13.027], [6.725, 6.796, 16.144], [3.883, 6.718, 16.23], [9.664, 5.872, 14.214], [1.376, 7.609, 15.469], [7.137, 3.245, 18.219], [1.609, 2.481, 14.736], [3.611, 0.58, 13.013], [4.928, 5.963, 12.527]]}, "run_times": ["melt and quench of 2 cells with the learned potential PET-MAD, 64 runs (177 atoms): 2,100 to 5,420 s each on 4 vCPUs (AMD EPYC, Intel Xeon).", "r²SCAN relaxation, 127 runs (177 atoms): 115 to 738 s each on 16 vCPUs (AMD EPYC, Intel Xeon).", "HSE06 single point, 4 runs (177 atoms): 435 to 541 s each on 16 vCPUs (AMD EPYC)."]}